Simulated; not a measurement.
{"formula": "Ba2Ca2Zn", "space_group": "I4/mmm", "property": "Bader charges", "method": {"name": "r²SCAN, with Bader's analysis of the density", "program": "our DFT code", "known_error": "In our tests on over 100 crystals, our DFT code's and VASP's mean charges of an element differed by 0.01 e in the median, and by about 0.3 e at most, in perchlorates, where our DFT code's match a calculation with all the electrons."}, "notes": ["A Bader charge is not an oxidation state: in a salt it's usually smaller, and in an alloy it also counts how the atoms share the space.", "Our own script averages the atoms' charges, and gives any maximum of the density on a bond between two like atoms of a non-metal or metalloid to those atoms."], "caution": "Some of these results are doubtful; see the notes after them.", "structure": {"cell": {"a": 4.102, "c": 26.037}, "sites": [["Ba", "4e", 0, 0, 0.4263], ["Ca", "4e", 0, 0, 0.1991], ["Zn", "2a", 0, 0, 0]], "relaxed_in": "r²SCAN", "starting_structure": "a calculated one from the Alexandria database"}, "values": {"mean_charges_e": null}, "ground_state": {"method": "r²SCAN", "program": "our DFT code", "energy_above_hull_meV_per_atom": 28, "magnetic_order": "ferromagnetic", "kind_of_order_is_decided_in_this_method": false}, "notes_on_the_results": {"notes": ["A run for this analysis departs from the ground state's: a moment differs by 0.37 μB. So one of the two isn't converged, or they are in different states. For that reason its figures, which follow, don't count as the crystal's values.", "Bader charges, in e, as each element's mean: Ba +0.86, Ca −0.18 and Zn −1.36.", "The atoms' regions have mean volumes, in Å³, of: Ba 37.2, Ca 52.0 and Zn 40.5.", "The remaining notes are on the crystal's structure and ground state.", "The magnetic order is undecided, since no order with opposed spins was tried. DFT often gives a metal weak moments that the real one lacks, so this one's may not be real."]}, "run_times": {"this_property": ["Our DFT code, r²SCAN single point with Bader charges, 2 runs (5 atoms, 400 k-points, spin-polarised): 47 s each on 4 vCPUs (AMD EPYC)."]}}